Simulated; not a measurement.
{"formula": "RbK2PdF5", "space_group": "P4/mbm", "property": "elastic stiffness", "method": {"name": "r²SCAN, from the stresses under strains of about 1% with the atoms relaxed, at 0 K", "program": "dft", "known_error": "In our tests of r²SCAN on semiconductors and insulators without moments, the bulk modulus was typically 6% from the measured one (167 crystals), and the shear modulus 4%, mostly too high (57)."}, "notes": ["The constants are the independent ones, in Voigt's notation, with x along a and y in the plane of a and b.", "The first three moduli are a polycrystal's, as Hill's means of Reuss's and Voigt's bounds, and they give the sound speeds and the Debye temperature. The hydrostatic bulk modulus is a single crystal's, in the limit of zero pressure. The minimum conductivity is Cahill's estimate of what vibrations alone would carry in the same solid fully disordered, at high temperature, and isn't the crystal's.", "An elastically stable crystal can still have unstable vibrations.", "The remaining notes are on the crystal's structure and ground state.", "In our tests on compounds of Rh, Ir, Pd, Pt or Au with oxygen or a halogen, the gap in r²SCAN was typically 30 to 50% narrower than HSE06's, which may itself be too wide."], "structure": {"cell": {"a": 7.154, "c": 6.215}, "sites": [["Rb", "2a", 0, 0, 0], ["K", "4h", 0.1725, 0.6725, 0.5], ["Pd", "2d", 0, 0.5, 0], ["F", "2b", 0, 0, 0.5], ["F", "8k", 0.363, 0.863, 0.2224]], "relaxed_in": "r²SCAN", "starting_structure": "a calculated one from the Materials Project"}, "values": {"bulk_modulus_GPa": 31.3, "shear_modulus_GPa": 14.9, "young_modulus_GPa": 38.5, "poisson_ratio": 0.29, "elastically_stable": true, "elastic_constants_GPa": {"C11": 46.7, "C12": 18.1, "C13": 24.3, "C33": 58.6, "C44": 14.4, "C66": 17.6}, "density_g_per_cm3": 3.81, "hydrostatic_bulk_modulus_GPa": 30.8, "bulk_modulus_bounds_GPa": [30.8, 31.7], "shear_modulus_bounds_GPa": [14.8, 15.0], "universal_anisotropy_index": 0.08, "bulk_over_shear_modulus": 2.1, "young_moduli_along_x_y_z_GPa": [34.9, 34.9, 40.4], "linear_compressibilities_along_x_y_z_per_TPa": [13.1, 13.1, 6.19], "longitudinal_sound_speed_km_per_s": 3.66, "transverse_sound_speed_km_per_s": 1.98, "mean_sound_speed_km_per_s": 2.21, "debye_temperature_K": 252, "minimum_lattice_thermal_conductivity_W_per_m_K": 0.62}, "ground_state": {"method": "r²SCAN", "program": "dft", "energy_above_hull_meV_per_atom": 0, "magnetic_order": "none"}, "run_times": {"this_property": ["r²SCAN relaxation in a fixed cell for the elastic constants, 4 runs (18 atoms, 54 k-points, 4 steps): 11 to 16 s each on 16 vCPUs (AMD EPYC), summing to 55 s.", "r²SCAN relaxation in a fixed cell for the elastic constants (18 atoms, 54 k-points, 1 step): 13 s on 4 vCPUs (AMD EPYC).", "Together these used 16 vCPU-minutes."]}}